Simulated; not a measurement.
{"formula": "NpAl2", "space_group": "Fd-3m", "property": "magnetic ground state among collinear orders", "method": {"name": "r²SCAN", "program": "dft", "known_error": "On compounds of Ce, Yb and the actinides in our tests, it told rightly whether a magnet has a net moment or is an antiferromagnet in 29 of 41, and gave moments to 30 of 43 that have no magnetic order."}, "notes": ["The moments are spins alone, and a site's is that within a sphere whose radius is about 0.4 of its atom's shortest bond.", "The values with spin–orbit coupling rest on a further run, with no atom moved and the spins started along c. All the others leave it out.", "A partly filled 5f shell has several states in r²SCAN, and a calculation can end in one that is up to 0.1 eV per atom above the lowest, with another gap and another ranking of the magnetic orders. In our tests, r²SCAN's volumes for metals with moments on uranium, plutonium or americium ran from 6% too small to 15% too large.", "The moments on neptunium are the spins alone, without the orbital moment, which opposes the spin and is usually as large or larger. The real moments on neptunium, and their order, may be quite different, and in many such metals they vanish.", "The fillings of the 5f orbitals in these states weren't compared, so some of the difference between them may not be a coupling of the spins.", "DFT can miss strong correlation in the 5f bands of neptunium, so the real states at the Fermi level may be quite different.", "r²SCAN can give a metal moments that are too large, or that the real one lacks, and can choose the wrong order."], "caution": "Some of these results are doubtful; see the notes after them.", "structure": {"origin_choice": 2, "cell": {"a": 7.857}, "sites": [["Np", "8a", 0.125, 0.125, 0.125], ["Al", "16d", 0.5, 0.5, 0.5]], "relaxed_in": "r²SCAN", "starting_structure": "a calculated one from the Materials Project"}, "values": {"magnetic_order": "antiferromagnetic", "kind_of_order_is_decided_in_this_method": true, "net_moment_μB_per_formula_unit": 0.0, "site_moments_μB": {"Np": [3.84, -3.84]}, "with_spin_orbit": {"sizes_of_spin_moments_μB": {"Np": 3.65}}, "without_it_on_the_same_k_points": {"sizes_of_spin_moments_μB": {"Np": 3.85}}, "list_of_orders": [{"order": "the ground state's order (spins opposed in half of the Np–Np pairs at 3.42 Å)", "energy_meV_per_magnetic_atom": -151}, {"order": "spins opposed in 3/4 of the Np–Np pairs at 3.42 Å", "energy_meV_per_magnetic_atom": -140}, {"order": "spins opposed in 1/4 of the Np–Np pairs at 3.42 Å", "energy_meV_per_magnetic_atom": -104}, {"order": "parallel spins", "energy_meV_per_magnetic_atom": 0}, {"order": "spins opposed in all of the Np–Np pairs at 3.42 Å", "energy_meV_per_magnetic_atom": 93}]}, "measured": ["The measured magnetic order is ferromagnetic, on a polycrystal, at low temperature (quoted by Wilhelm et al., arXiv:1303.2496, 2013).", "The measured ordered moment of its Np atoms is 1.5 μB, by neutron diffraction, on a polycrystal (quoted by Wilhelm et al., arXiv:1303.2496, 2013). In Np the orbital moment opposes the spin and is often the larger, so the measured moment can't be compared with a calculated spin, and any nearness of the two is chance.", "A real order can be non-collinear, or repeat over a longer distance than any of the few arrangements that are calculated.", "An ordered moment that is measured by neutrons includes the orbital part, and in an antiferromagnet is lowered by zero-point fluctuations of the spins, while a calculated one is the spin within a sphere.", "Measured: saturation moment per atom 0.4033 μB (bulk magnetization).", "Measured: saturation moment per atom 0.533 μB (0 K)."], "ground_state": {"method": "r²SCAN", "program": "dft", "energy_above_hull_meV_per_atom": 0}, "notes_on_the_results": {"notes": ["By their coarse meshes of k-points, the list's energies can be several meV off.", "Spins are opposed in half of the Np–Np pairs at 3.40 Å. The spins form alternating (110) layers, 2.8 Å apart.", "This is the lowest state found from five collinear starts. The list's distances and energies, per Np, are from rougher runs with fewer k-points, on the structure relaxed from parallel spins. With the two compared states relaxed and with the full k-points, this state lies 164 meV per Np below parallel spins.", "In its magnetic order, a distortion shifts atoms by up to 0.04 Å, which is averaged out in the structure that is given."]}}